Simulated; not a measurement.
{"formula": "Ga2S3", "space_group": "R-3m", "property": "lattice thermal conductivity", "of": {"temperature_K": 300}, "method": {"name": "harmonic phonons by finite displacements in r²SCAN+rVV10", "program": "Our DFT code for the forces and phonopy 4.13 for the interpolation, with our own scripts for the force constants and sums", "known_error": "In our tests of r²SCAN, 11 of 136 crystals with a measured structure had an imaginary mode, and in 7 crystals whose lowest mode was at 20i to 73i cm⁻¹, VASP's lay within 9 cm⁻¹ of it."}, "caution": "Some of these results are doubtful; see the notes after them.", "structure": {"cell": {"a": 3.527, "c": 26.258}, "sites": [["Ga", "6c", 0, 0, 0.3979], ["S", "3a", 0, 0, 0], ["S", "6c", 0, 0, 0.2256]], "relaxed_in": "r²SCAN+rVV10", "starting_structure": "a calculated one from the Materials Cloud three-dimensional crystals database, as copied in the data set Massive Atomic Diversity"}, "values": {"conductivity_W_per_m_K": null}, "ground_state": {"method": "r²SCAN+rVV10", "program": "our DFT code", "energy_above_hull_meV_per_atom": 144, "magnetic_order": "none"}, "notes_on_the_results": {"notes": ["No conductivity was calculated, since the Boltzmann equation needs every phonon to be real.", "There are imaginary modes at 4 of the 4 wavevectors that were calculated. The lowest calculated mode is 175i cm⁻¹ at Γ. It has 87% of its kinetic energy on S and 13% on Ga, and moves the atoms mostly perpendicular to c. S moves furthest. So the crystal would distort at 0 K, unless zero-point motion prevents it. Heat can make such a structure stable, which harmonic phonons can't show.", "The remaining notes are on the crystal's structure and ground state.", "The crystal lies 144 meV per atom above another structure of this formula, a measured one (COD 8101056) in space group Cc.", "At its size, the gap in r²SCAN+rVV10 is typically 20 to 40% too narrow, by our tests, and can be under half the real one."]}, "run_times": {"this_property": ["Our DFT code, r²SCAN+rVV10 single point (5 atoms, 784 k-points): 16 s on 4 vCPUs (AMD EPYC).", "Our DFT code, r²SCAN+rVV10 single point, 21 runs: from 10 s (5 atoms, 784 k-points) to 33 s (10 atoms, 392 k-points) on 16 vCPUs (AMD EPYC), summing to 6.0 min.", "Our DFT code, r²SCAN DFPT permittivity and Born charges with their ground state (5 atoms, 338 k-points, further k-points of its own for the field's response): 69 s on 4 vCPUs (Intel Xeon 6975P-C).", "phonopy, phonon spectrum and thermal properties from given force constants (5 atoms): 2 s on 4 vCPUs (AMD EPYC).", "phonopy, phonon density of states from given force constants (5 atoms): 2 s on 4 vCPUs (AMD EPYC).", "Together these used 1.7 vCPU-hours."]}}